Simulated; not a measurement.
{"formula": "EuAsO2Cl", "space_group": "P2_1/m", "property": "refractive index and optical absorption", "method": {"name": "r²SCAN by independent particles, moved to HSE06's gap, without excitons, local fields, phonons or spin–orbit coupling", "program": "dft", "known_error": "We have no test on magnets, and in our tests on 54 other crystals with direct gaps over 1.2 eV, it missed the refractive index measured below the gap by 3% on average."}, "notes": ["The onsets share the error of HSE06's gap. In our tests on three rock-salt chalcogenides of divalent europium, HSE06's gap was 1 to 1.5 eV narrower than the measured one, and we have no test on its other compounds.", "Coordinates of k are in the reciprocal axes of the conventional cell.", "The remaining notes are on the crystal's structure and ground state.", "r²SCAN can make the volume of a compound of divalent Eu 5% too small.", "r²SCAN puts europium's filled 4f states too high, so the real gap may be much wider than r²SCAN's.", "r²SCAN can choose the wrong magnetic order, or give one to a crystal that really has none."], "caution": "Some of these results are doubtful; see the notes after them.", "values": {"refractive_index_at_long_wavelengths": 1.97, "electronic_permittivity": 3.87, "refractive_index_at_589_nm": 2.12, "refractive_index_at_589_nm_by_polarisation": {"nearly perpendicular to the bc plane": 1.97, "at 5° from c": 2.16, "along b": 2.23}, "birefringence_at_long_wavelengths": 0.175, "birefringence_at_589_nm": 0.252, "abbe_number": null, "onset_of_direct_absorption_at_1_per_μm_eV": 2.43, "onset_above_band_gap_eV": 0.04, "onset_of_direct_absorption_at_10_per_μm_eV": 2.55, "direct_absorption_at_589_nm_per_μm": 0, "efficiency_of_an_ideal_solar_cell_0.5_μm_thick_by_direct_absorption_percent": 13.5}, "structure": {"cell": {"a": 6.837, "b": 4.14, "c": 7.169, "beta": 103.56}, "sites": [["Eu", "2e", 0.201, 0.25, 0.4241], ["As", "2e", 0.1324, 0.25, 0.9159], ["O", "2e", 0.9476, 0.25, 0.0654], ["O", "2e", 0.9912, 0.25, 0.6775], ["Cl", "2e", 0.5806, 0.25, 0.3151]], "relaxed_in": "r²SCAN", "starting_structure": "a calculated one from the Open Quantum Materials Database"}, "ground_state": {"method": "r²SCAN", "program": "dft", "energy_above_hull_meV_per_atom": 104, "magnetic_order": "ferromagnetic", "kind_of_order_is_decided_in_this_method": false}, "notes_on_the_results": {"notes": ["Every transition is moved up by 1.87 eV, which makes the least direct gap 2.43 eV, as in HSE06. The band gap in HSE06 is 2.40 eV, and without phonons nothing is absorbed between the two.", "The transition across r²SCAN's least direct gap, at a point near k = (0.51, 0.36, −0.49), is weak: its Kane energy 2|p|²/m is 0.03 eV, as a mean over polarisations. No transition at that point up to 3.0 eV higher has a mean Kane energy of 1 eV.", "The polarisations' onsets lie close together: their spread, from where one reaches 1 per μm to where all do, is 0.06 eV.", "Up to 9 eV, the mean ε₂, smoothed by 0.1 eV, has peaks of 2.1 at 2.7 eV, 1.5 at 3.5 eV, 0.43 at 5.4 eV and 3.8 at 6.7 eV.", "The mean index rises by 0.4214 from 656 to 486 nm, for an Abbe number of 2.7, which doesn't count, since the crystal absorbs at or near those wavelengths.", "Sunlight (AM1.5G) offers 7.6 mA/cm² above the band gap of 2.40 eV, of which a film 500 nm thick on a mirror, with no reflection at its front, absorbs 7.0. With only the radiative loss of a perfect absorber with that gap, a film's efficiency would be 13.5%. That is as uncertain as the absorption near the edge.", "The shift exceeds the gap that it corrects, so the strength of the absorption near the edge is uncertain. Where that absorption is strong, the index is uncertain too, even at long wavelengths. In a magnet one shift for all transitions is crude, and those within an ion's own shell, which colour many such crystals, are missing. Local fields, which are strong in a molecule or a molecular ion, would lower the index most along its bonds, and can halve the birefringence. r²SCAN misplaces the f levels of Eu, so the transitions from or to them are unreliable.", "The remaining notes are on the crystal's structure and ground state.", "The magnetic order is undecided, since the lowest states are too close to rank with confidence."]}, "run_times": {"this_property": ["HSE06 single point with band energies (10 atoms, 45 k-points, bands at 9 k-points, spin-polarised): 76 s on 16 vCPUs (Intel Xeon).", "r²SCAN single point with independent-particle optics (10 atoms, 224 k-points, 112-point k-mesh for the optics, 121 bands, k·p interpolation between the k-points, spin-polarised): 72 s on 16 vCPUs (Intel Xeon).", "r²SCAN single point with independent-particle optics (10 atoms, 224 k-points, 1 k-point for the optics, 39 empty bands, spin-polarised): 65 s on 16 vCPUs (Intel Xeon).", "Together these used 57 vCPU-minutes."]}}